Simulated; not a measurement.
{"formula": "Rb2KZrOF5", "space_group": "I4mm", "property": "electric field gradients and quadrupole couplings", "method": {"name": "r²SCAN", "program": "dft", "known_error": "In our tests on 74 crystals, 83 quadrupole couplings of various elements lay typically 10% from the measured ones, and within 25% four times in five, though small ones can be far off."}, "notes": ["The gradients are for atoms at rest. Vzz is the tensor's principal value of largest size. A coupling is the size of eQVzz/h, for the isotope's tabulated quadrupole moment Q (Stone, IAEA, INDC(NDS)-0833, 2021). A site's number counts its element's sites in the structure's order.", "The remaining notes are on the crystal's structure and ground state.", "The gap of a halide in r²SCAN is typically 25 to 35% too narrow, by our tests."], "structure": {"cell": {"a": 6.44, "c": 9.246}, "sites": [["Rb", "4b", 0, 0.5, 0], ["K", "2a", 0, 0, 0.2339], ["Zr", "2a", 0, 0, 0.7499], ["O", "2a", 0, 0, 0.9513], ["F", "2a", 0, 0, 0.5107], ["F", "8c", 0.2245, 0.2245, 0.7212]], "relaxed_in": "r²SCAN", "starting_structure": "a calculated one from the Materials Project"}, "values": {"sites": {"Rb": {"Vzz_1e21_V_per_m2": 2.54, "asymmetry": 0.74, "isotope": "87Rb", "quadrupole_coupling_size_MHz": 8.21, "highest_NQR_line_MHz": 4.46}, "K": {"Vzz_1e21_V_per_m2": -0.95, "asymmetry": 0.0, "Vzz_axis": "along c (along its bonds to F and O)", "isotope": "39K", "quadrupole_coupling_size_MHz": 1.38, "highest_NQR_line_MHz": 0.689}, "Zr": {"Vzz_1e21_V_per_m2": -10.2, "asymmetry": 0.0, "isotope": "91Zr", "quadrupole_coupling_size_MHz": 43.5, "highest_NQR_line_MHz": 13.1}, "O": {"Vzz_1e21_V_per_m2": -5.2, "asymmetry": 0.0, "isotope": "17O", "quadrupole_coupling_size_MHz": 3.22, "highest_NQR_line_MHz": 0.966}, "F1": {"Vzz_1e21_V_per_m2": 0.79, "asymmetry": 0.0}, "F2": {"Vzz_1e21_V_per_m2": -2.05, "asymmetry": 0.68}}}, "ground_state": {"method": "r²SCAN", "program": "dft", "energy_above_hull_meV_per_atom": 32, "magnetic_order": "none"}, "run_times": {"this_property": ["r²SCAN single point with electric field gradients (10 atoms, 200 k-points): 14 s on 4 vCPUs (Intel Xeon)."]}}